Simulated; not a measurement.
{"formula": "Na4PuO5", "space_group": "I4/m", "property": "magnetic ordering temperature, exchange couplings and magnons", "method": {"name": "r²SCAN+U (U = 1 eV on Pu) fit to collinear orders' energies, with a classical Monte Carlo", "program": "The DFT code and UppASD 6.0.2", "known_error": "Our tests had too few crystals with such spins to give its error."}, "notes": ["The couplings are from the energies of collinear orders, with the relaxed crystal held. 18 runs were made, in cells of up to 40 atoms. The k-meshes have 18 to 50 points. The order's distortion, which is averaged out of the structure, is left out of these runs too. It lowers the calculated order, so the model can understate that order's stability and its ordering temperature.", "The Curie–Weiss temperature is much rougher than an ordering temperature, and can have the wrong sign where couplings compete.", "With the same couplings, quantum spins S would have mean-field and Curie–Weiss temperatures (S + 1)/S times as large as these classical ones.", "With a U the couplings and magnons may still be too strong. Classical spins order too low, which can hide that in the temperature.", "The remaining notes are on the crystal's structure and ground state.", "With spin–orbit coupling a gap in r²SCAN+U is usually too narrow, so it needn't be nearer the real one than the gap without.", "r²SCAN+U can choose the wrong magnetic order, or give one to a crystal that really has none."], "caution": "Some of these results are doubtful; see the notes after them.", "values": {"neel_temperature_K": null}, "structure": {"cell": {"a": 7.439, "c": 4.638}, "sites": [["Na", "8h", 0.1991, 0.4029, 0], ["Pu", "2a", 0, 0, 0], ["O", "2b", 0, 0, 0.5], ["O", "8h", 0.0782, 0.7432, 0]], "relaxed_in": "r²SCAN+U (U = 1 eV on Pu)", "starting_structure": "a calculated one, made by putting other elements into a structure from the Materials Project or the Crystallography Open Database and relaxing it with the learned potential PET-OMat"}, "ground_state": {"method": "r²SCAN+U", "program": "dft", "energy_above_hull_meV_per_atom": 2, "magnetic_order": "antiferromagnetic"}, "notes_on_the_results": {"notes": ["Because of the f moments of Pu, none of the figures below is given as a value.", "They are fitted to E = −Σ J e·e over pairs of unit vectors, so a positive J favours parallel spins. There are 6 couplings, out to 9.3 Å, which take in those of longer bonds. Of the couplings, 4 are too small to tell from none, and taken as none. The fit misses the energies by 0.10 meV per spin, where those energies span 3.5 meV per spin. So large a misfit could hide weak couplings that matter, so the results are rough. The spins are Pu 2.0 μB, by the orders' net moments. Spin–orbit coupling is left out, and the functional describes the f moments of Pu badly, so what follows may be far from the truth.", "The chief couplings in meV, each with the first atom's number of such neighbours and how their spins lie: Pu–Pu −1.53 (2 at 4.64 Å, opposed), +0.08 (8 at 5.75 Å, half opposed).", "All of one atom's couplings add up to: Pu +3.05 meV. In such a sum each counts as positive where it favours this order. In the model, parallel spins lie 2.7 meV per spin above this order, with the structure held.", "In the model this order is stable against every small turn, so no spiral, canting or other order lies lower.", "In a classical Monte Carlo (UppASD) it orders at 0.88 K, against 12 K in mean field. In two directions or three the order has next to no stiffness against a slow twist, since its couplings are weak there, or cancel. The Monte Carlo's figure then rests on what little holds the order together, and on the shape of the sample that was simulated, so it isn't given as a value. Whether and where the real crystal orders would also depend on quantum fluctuations and on the anisotropy, which is left out. The Curie–Weiss temperature is −9.2 K for these classical spins.", "Magnons, by UppASD's linear spin-wave theory without anisotropy: their band is 3.3 meV wide, and the lowest branch's long waves travel at up to 2.0 km/s. Another branch, with little or no gap, reaches 2.2 km/s, by the same theory in our own scripts. The second is taken as the magnons' speed.", "The remaining notes are on the crystal's structure and ground state.", "The ground state's moments on plutonium are the spins alone, without the orbital moments that spin–orbit coupling brings. The real moments on plutonium, and their order, may be quite different, or they may vanish.", "An order of the f orbitals strains the crystal by up to 0.3% and shifts atoms by up to 0.01 Å, which is averaged out in the structure that is given.", "The ground state's band edges weren't searched for again with spin–orbit coupling, so its gap with that may be too wide."]}, "run_times": {"this_property": ["r²SCAN+U single point, 14 runs (spin-polarised): from 12 s (20 atoms, 45 k-points) to 62 s (40 atoms, 24 k-points) on 16 vCPUs, summing to 8.1 min.", "r²SCAN+U single point, 4 runs (20 atoms, spin-polarised): from 47 s to 69 s (both of those: 50 k-points) on 4 vCPUs (Intel Xeon), summing to 3.6 min.", "UppASD, classical Heisenberg Monte Carlo temperature scan with the model's ground state and spin waves (4 spins and 20 couplings per cell, supercells of some thousands of spins): 13 s on 16 vCPUs (Intel Xeon).", "Together these used 2.4 vCPU-hours."]}}